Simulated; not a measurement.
{"series": "the step X• + HF → X–F + H (X is the site's own atom), at the dangling bonds in a stack of SiO₂ on Ge(001)", "what_changes": "the site", "about": "These values are gathered from the members' own records, and the series may have further members that aren't given here. A pair of members is compared in the methods that have both. The methods disagree on it if two put it in opposite orders, each by more than any stated margin, and it's otherwise too close to tell if one is within that margin. Signs are counted likewise. A percentage is null where the mean size is within the margin. Agreement between methods doesn't show that they're right.", "quantities": [{"quantity": "the barrier from the start, in eV", "methods_and_checks": ["Plane-wave PAW DFT, with waves that fade out about a cutoff of 510 eV and end at 561, the one k-point (¼, ¼, ¼) and 0.01 eV of Gaussian smearing. A learned potential proposed each route, and r²SCAN and HSE06 each relaxed its ends and its elastic band, unless a member's note says otherwise. The other hybrids are single points on HSE06's path, and the other functionals on r²SCAN's. Each member has its own lowest route, so the partner atoms can differ, as well as what the series changes. A route has a start and an end. Each is this route's own local minimum, with the reactants or the products side by side, and their lowest form can lie well under it. A site alone was relaxed once from the clean stack's structure, with no search for lower forms. Against 10 measured activation energies of H₂'s reaction with dangling bonds and of the H's loss, with zero-point terms, HSE06 was 0.35 eV off on average (16% of their size). That missed our marks, but beat predicting no change between like cases. The others' mean misses were: HISS 0.36 eV (17%), r²SCAN 0.39 eV (18%). At the Si and Ge of a channel, its barriers counted from H₂ in the gas were on average 0.33 eV too low (21%), and its energies to free an H atom 0.48 eV too high (18%). Some of the measured barriers count from H₂ dissolved in the oxide, which could move that first error by 0.1 eV (6%) either way. Those are all in Si, SiGe, SiC or SiO₂, and no other material's, passivant's or step's energy was checked."], "members": [{"member": "a dangling bond on Ge, backed by three Ge, at H97, 0.7 Å into the Ge from interface 1, Ge(001) under SiO₂", "note": "In HSE06 and r²SCAN the H that is given off ends bonded to Ge83, and not as a free atom. In HSE06 and r²SCAN the program warned that an end may lie above its minimum, which would make the barrier from it too low.", "HSE06": 1.86, "HISS": 2.0, "LC-ωPBE": 1.9, "r²SCAN": 1.76, "r²SCAN+rVV10": 1.76, "RPBE": 1.75}, {"member": "a dangling bond on Ge, backed by three Ge, at H99, 1.1 Å into the Ge from interface 2, Ge(001) under SiO₂"}, {"member": "a dangling bond on Si, backed by two O and one Ge, at H101, 1.1 Å into the amorphous SiO₂ from interface 2, Ge(001) under SiO₂", "note": "In HSE06 and r²SCAN the H that is given off ends bonded to O155, and not as a free atom.", "HSE06": 0.19, "HISS": 0.29, "LC-ωPBE": 0.41, "r²SCAN": 0.13, "r²SCAN+rVV10": 0.12, "RPBE": 0.04}]}, {"quantity": "the reverse barrier, in eV", "methods_and_checks": ["Plane-wave PAW DFT, with waves that fade out about a cutoff of 510 eV and end at 561, the one k-point (¼, ¼, ¼) and 0.01 eV of Gaussian smearing. A learned potential proposed each route, and r²SCAN and HSE06 each relaxed its ends and its elastic band, unless a member's note says otherwise. The other hybrids are single points on HSE06's path, and the other functionals on r²SCAN's. Each member has its own lowest route, so the partner atoms can differ, as well as what the series changes. A route has a start and an end. Each is this route's own local minimum, with the reactants or the products side by side, and their lowest form can lie well under it. A site alone was relaxed once from the clean stack's structure, with no search for lower forms. Against 10 measured activation energies of H₂'s reaction with dangling bonds and of the H's loss, with zero-point terms, HSE06 was 0.35 eV off on average (16% of their size). That missed our marks, but beat predicting no change between like cases. The others' mean misses were: HISS 0.36 eV (17%), r²SCAN 0.39 eV (18%). At the Si and Ge of a channel, its barriers counted from H₂ in the gas were on average 0.33 eV too low (21%), and its energies to free an H atom 0.48 eV too high (18%). Some of the measured barriers count from H₂ dissolved in the oxide, which could move that first error by 0.1 eV (6%) either way. Those are all in Si, SiGe, SiC or SiO₂, and no other material's, passivant's or step's energy was checked."], "members": [{"member": "a dangling bond on Ge, backed by three Ge, at H97, 0.7 Å into the Ge from interface 1, Ge(001) under SiO₂", "note": "In HSE06 and r²SCAN the H that is given off ends bonded to Ge83, and not as a free atom. In HSE06 and r²SCAN the program warned that an end may lie above its minimum, which would make the barrier from it too low.", "HSE06": 1.18, "HISS": 1.36, "LC-ωPBE": 1.5, "r²SCAN": 1.19, "r²SCAN+rVV10": 1.18, "RPBE": 1.04}, {"member": "a dangling bond on Ge, backed by three Ge, at H99, 1.1 Å into the Ge from interface 2, Ge(001) under SiO₂", "HSE06": 0.48, "HISS": 0.65, "LC-ωPBE": 0.8, "r²SCAN": 0.35, "r²SCAN+rVV10": 0.35, "RPBE": 0.24}], "agreement": {"margin": 0.05, "all methods": {"on_each_member's_sign": {"agree": 2, "disagree": 0}, "on_each_pair's_order": {"agree": 1, "disagree": 0}}, "HISS against HSE06": {"on_each_member's_sign": {"agree": 2, "disagree": 0}, "on_each_pair's_order": {"agree": 1, "disagree": 0}, "mean_difference": 0.175, "mean_absolute_difference_as_percent_of_the_mean_size": 21.1, "mean_absolute_difference_in_changes_between_members_as_percent_of_their_mean_size": 1.4}, "LC-ωPBE against HSE06": {"on_each_member's_sign": {"agree": 2, "disagree": 0}, "on_each_pair's_order": {"agree": 1, "disagree": 0}, "mean_difference": 0.32, "mean_absolute_difference_as_percent_of_the_mean_size": 38.6, "mean_absolute_difference_in_changes_between_members_as_percent_of_their_mean_size": 0.0}, "r²SCAN against HSE06": {"on_each_member's_sign": {"agree": 2, "disagree": 0}, "on_each_pair's_order": {"agree": 1, "disagree": 0}, "mean_difference": -0.06, "mean_absolute_difference_as_percent_of_the_mean_size": 8.4, "mean_absolute_difference_in_changes_between_members_as_percent_of_their_mean_size": 20.0}, "r²SCAN+rVV10 against HSE06": {"on_each_member's_sign": {"agree": 2, "disagree": 0}, "on_each_pair's_order": {"agree": 1, "disagree": 0}, "mean_difference": -0.065, "mean_absolute_difference_as_percent_of_the_mean_size": 7.8, "mean_absolute_difference_in_changes_between_members_as_percent_of_their_mean_size": 18.6}, "RPBE against HSE06": {"on_each_member's_sign": {"agree": 2, "disagree": 0}, "on_each_pair's_order": {"agree": 1, "disagree": 0}, "mean_difference": -0.19, "mean_absolute_difference_as_percent_of_the_mean_size": 22.9, "mean_absolute_difference_in_changes_between_members_as_percent_of_their_mean_size": 14.3}}}, {"quantity": "the reaction energy, in eV", "methods_and_checks": ["Plane-wave PAW DFT, with waves that fade out about a cutoff of 510 eV and end at 561, the one k-point (¼, ¼, ¼) and 0.01 eV of Gaussian smearing. A learned potential proposed each route, and r²SCAN and HSE06 each relaxed its ends and its elastic band, unless a member's note says otherwise. The other hybrids are single points on HSE06's path, and the other functionals on r²SCAN's. Each member has its own lowest route, so the partner atoms can differ, as well as what the series changes. A route has a start and an end. Each is this route's own local minimum, with the reactants or the products side by side, and their lowest form can lie well under it. A site alone was relaxed once from the clean stack's structure, with no search for lower forms. Against 10 measured activation energies of H₂'s reaction with dangling bonds and of the H's loss, with zero-point terms, HSE06 was 0.35 eV off on average (16% of their size). That missed our marks, but beat predicting no change between like cases. The others' mean misses were: HISS 0.36 eV (17%), r²SCAN 0.39 eV (18%). At the Si and Ge of a channel, its barriers counted from H₂ in the gas were on average 0.33 eV too low (21%), and its energies to free an H atom 0.48 eV too high (18%). Some of the measured barriers count from H₂ dissolved in the oxide, which could move that first error by 0.1 eV (6%) either way. Those are all in Si, SiGe, SiC or SiO₂, and no other material's, passivant's or step's energy was checked."], "members": [{"member": "a dangling bond on Ge, backed by three Ge, at H97, 0.7 Å into the Ge from interface 1, Ge(001) under SiO₂", "note": "In HSE06 and r²SCAN the H that is given off ends bonded to Ge83, and not as a free atom. In HSE06 and r²SCAN the program warned that an end may lie above its minimum, which would make the barrier from it too low.", "HSE06": 0.69, "HISS": 0.64, "LC-ωPBE": 0.4, "r²SCAN": 0.57, "r²SCAN+rVV10": 0.58, "RPBE": 0.7}, {"member": "a dangling bond on Ge, backed by three Ge, at H99, 1.1 Å into the Ge from interface 2, Ge(001) under SiO₂", "HSE06": 1.87, "HISS": 1.77, "LC-ωPBE": 1.54, "r²SCAN": 1.83, "r²SCAN+rVV10": 1.81, "RPBE": 2.08}], "agreement": {"margin": 0.05, "all methods": {"on_each_member's_sign": {"agree": 2, "disagree": 0}, "on_each_pair's_order": {"agree": 1, "disagree": 0}}, "HISS against HSE06": {"on_each_member's_sign": {"agree": 2, "disagree": 0}, "on_each_pair's_order": {"agree": 1, "disagree": 0}, "mean_difference": -0.075, "mean_absolute_difference_as_percent_of_the_mean_size": 5.9, "mean_absolute_difference_in_changes_between_members_as_percent_of_their_mean_size": 4.2}, "LC-ωPBE against HSE06": {"on_each_member's_sign": {"agree": 2, "disagree": 0}, "on_each_pair's_order": {"agree": 1, "disagree": 0}, "mean_difference": -0.31, "mean_absolute_difference_as_percent_of_the_mean_size": 24.2, "mean_absolute_difference_in_changes_between_members_as_percent_of_their_mean_size": 3.4}, "r²SCAN against HSE06": {"on_each_member's_sign": {"agree": 2, "disagree": 0}, "on_each_pair's_order": {"agree": 1, "disagree": 0}, "mean_difference": -0.08, "mean_absolute_difference_as_percent_of_the_mean_size": 6.3, "mean_absolute_difference_in_changes_between_members_as_percent_of_their_mean_size": 6.8}, "r²SCAN+rVV10 against HSE06": {"on_each_member's_sign": {"agree": 2, "disagree": 0}, "on_each_pair's_order": {"agree": 1, "disagree": 0}, "mean_difference": -0.085, "mean_absolute_difference_as_percent_of_the_mean_size": 6.6, "mean_absolute_difference_in_changes_between_members_as_percent_of_their_mean_size": 4.2}, "RPBE against HSE06": {"on_each_member's_sign": {"agree": 2, "disagree": 0}, "on_each_pair's_order": {"agree": 1, "disagree": 0}, "mean_difference": 0.11, "mean_absolute_difference_as_percent_of_the_mean_size": 8.6, "mean_absolute_difference_in_changes_between_members_as_percent_of_their_mean_size": 16.9}}}, {"quantity": "the top's height over the separated reactants, with the site neutral, any molecule in the gas and any carrier at the band edge of Ge, in eV", "methods_and_checks": ["Plane-wave PAW DFT, with waves that fade out about a cutoff of 510 eV and end at 561, the one k-point (¼, ¼, ¼) and 0.01 eV of Gaussian smearing. A learned potential proposed each route, and r²SCAN and HSE06 each relaxed its ends and its elastic band, unless a member's note says otherwise. The other hybrids are single points on HSE06's path, and the other functionals on r²SCAN's. Each member has its own lowest route, so the partner atoms can differ, as well as what the series changes. A route has a start and an end. Each is this route's own local minimum, with the reactants or the products side by side, and their lowest form can lie well under it. A site alone was relaxed once from the clean stack's structure, with no search for lower forms. Against 10 measured activation energies of H₂'s reaction with dangling bonds and of the H's loss, with zero-point terms, HSE06 was 0.35 eV off on average (16% of their size). That missed our marks, but beat predicting no change between like cases. The others' mean misses were: HISS 0.36 eV (17%), r²SCAN 0.39 eV (18%). At the Si and Ge of a channel, its barriers counted from H₂ in the gas were on average 0.33 eV too low (21%), and its energies to free an H atom 0.48 eV too high (18%). Some of the measured barriers count from H₂ dissolved in the oxide, which could move that first error by 0.1 eV (6%) either way. Those are all in Si, SiGe, SiC or SiO₂, and no other material's, passivant's or step's energy was checked."], "members": [{"member": "a dangling bond on Ge, backed by three Ge, at H97, 0.7 Å into the Ge from interface 1, Ge(001) under SiO₂", "note": "In HSE06 and r²SCAN the H that is given off ends bonded to Ge83, and not as a free atom. In HSE06 and r²SCAN the program warned that an end may lie above its minimum, which would make the barrier from it too low.", "HSE06": 1.76, "HISS": 1.88, "LC-ωPBE": 1.84, "r²SCAN": 1.5, "r²SCAN+rVV10": 1.35, "RPBE": 1.91}, {"member": "a dangling bond on Ge, backed by three Ge, at H99, 1.1 Å into the Ge from interface 2, Ge(001) under SiO₂"}, {"member": "a dangling bond on Si, backed by two O and one Ge, at H101, 1.1 Å into the amorphous SiO₂ from interface 2, Ge(001) under SiO₂", "note": "In HSE06 and r²SCAN the H that is given off ends bonded to O155, and not as a free atom.", "HSE06": 0.02, "HISS": 0.11, "LC-ωPBE": 0.28, "r²SCAN": -0.24, "r²SCAN+rVV10": -0.4, "RPBE": 0.1}]}, {"quantity": "the reaction energy between the separated reactants and products, in eV", "methods_and_checks": ["Plane-wave PAW DFT, with waves that fade out about a cutoff of 510 eV and end at 561, the one k-point (¼, ¼, ¼) and 0.01 eV of Gaussian smearing. A learned potential proposed each route, and r²SCAN and HSE06 each relaxed its ends and its elastic band, unless a member's note says otherwise. The other hybrids are single points on HSE06's path, and the other functionals on r²SCAN's. Each member has its own lowest route, so the partner atoms can differ, as well as what the series changes. A route has a start and an end. Each is this route's own local minimum, with the reactants or the products side by side, and their lowest form can lie well under it. A site alone was relaxed once from the clean stack's structure, with no search for lower forms. Against 10 measured activation energies of H₂'s reaction with dangling bonds and of the H's loss, with zero-point terms, HSE06 was 0.35 eV off on average (16% of their size). That missed our marks, but beat predicting no change between like cases. The others' mean misses were: HISS 0.36 eV (17%), r²SCAN 0.39 eV (18%). At the Si and Ge of a channel, its barriers counted from H₂ in the gas were on average 0.33 eV too low (21%), and its energies to free an H atom 0.48 eV too high (18%). Some of the measured barriers count from H₂ dissolved in the oxide, which could move that first error by 0.1 eV (6%) either way. Those are all in Si, SiGe, SiC or SiO₂, and no other material's, passivant's or step's energy was checked."], "members": [{"member": "a dangling bond on Ge, backed by three Ge, at H97, 0.7 Å into the Ge from interface 1, Ge(001) under SiO₂", "note": "In HSE06 and r²SCAN the H that is given off ends bonded to Ge83, and not as a free atom. In HSE06 and r²SCAN the program warned that an end may lie above its minimum, which would make the barrier from it too low.", "HSE06": 1.42, "HISS": 1.31, "LC-ωPBE": 1.14, "r²SCAN": 1.31, "r²SCAN+rVV10": 1.22, "RPBE": 1.68}, {"member": "a dangling bond on Ge, backed by three Ge, at H99, 1.1 Å into the Ge from interface 2, Ge(001) under SiO₂", "HSE06": 1.57, "HISS": 1.47, "LC-ωPBE": 1.29, "r²SCAN": 1.5, "r²SCAN+rVV10": 1.43, "RPBE": 1.81}, {"member": "a dangling bond on Ge, backed by two Ge and one O, at H98, 0.6 Å into the Ge from interface 1, Ge(001) under SiO₂", "note": "In r²SCAN the H that is given off ends bonded to Ge81, and not as a free atom. The hybrids' values are single points on r²SCAN's path. In r²SCAN another route's start, with the reactants placed otherwise, lies 0.64 eV under this one's, so the barrier from there is that much higher.", "HSE06": 1.07, "HISS": 0.93, "LC-ωPBE": 0.71, "r²SCAN": 0.96, "r²SCAN+rVV10": 0.87, "RPBE": 1.48}, {"member": "a dangling bond on Si, backed by two O and one Ge, at H101, 1.1 Å into the amorphous SiO₂ from interface 2, Ge(001) under SiO₂", "note": "In HSE06 and r²SCAN the H that is given off ends bonded to O155, and not as a free atom.", "HSE06": -0.48, "HISS": -0.65, "LC-ωPBE": -0.69, "r²SCAN": -0.56, "r²SCAN+rVV10": -0.63, "RPBE": -0.11}], "agreement": {"margin": 0.05, "all methods": {"on_each_member's_sign": {"agree": 4, "disagree": 0}, "on_each_pair's_order": {"agree": 6, "disagree": 0}}, "HISS against HSE06": {"on_each_member's_sign": {"agree": 4, "disagree": 0}, "on_each_pair's_order": {"agree": 6, "disagree": 0}, "mean_difference": -0.13, "mean_absolute_difference_as_percent_of_the_mean_size": 11.5, "mean_absolute_difference_in_changes_between_members_as_percent_of_their_mean_size": 3.7}, "LC-ωPBE against HSE06": {"on_each_member's_sign": {"agree": 4, "disagree": 0}, "on_each_pair's_order": {"agree": 6, "disagree": 0}, "mean_difference": -0.283, "mean_absolute_difference_as_percent_of_the_mean_size": 24.9, "mean_absolute_difference_in_changes_between_members_as_percent_of_their_mean_size": 6.9}, "r²SCAN against HSE06": {"on_each_member's_sign": {"agree": 4, "disagree": 0}, "on_each_pair's_order": {"agree": 6, "disagree": 0}, "mean_difference": -0.0925, "mean_absolute_difference_as_percent_of_the_mean_size": 8.1, "mean_absolute_difference_in_changes_between_members_as_percent_of_their_mean_size": 2.3}, "r²SCAN+rVV10 against HSE06": {"on_each_member's_sign": {"agree": 4, "disagree": 0}, "on_each_pair's_order": {"agree": 6, "disagree": 0}, "mean_difference": -0.173, "mean_absolute_difference_as_percent_of_the_mean_size": 15.2, "mean_absolute_difference_in_changes_between_members_as_percent_of_their_mean_size": 3.5}, "RPBE against HSE06": {"on_each_member's_sign": {"agree": 4, "disagree": 0}, "on_each_pair's_order": {"agree": 6, "disagree": 0}, "mean_difference": 0.32, "mean_absolute_difference_as_percent_of_the_mean_size": 28.2, "mean_absolute_difference_in_changes_between_members_as_percent_of_their_mean_size": 9.5}}}]}